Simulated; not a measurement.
{"formula": "CaCuGe2O6", "space_group": "C2/c", "property": "refractive index and optical absorption", "method": {"name": "r²SCAN by independent particles, moved to HSE06's gap, without excitons, local fields, phonons or spin–orbit coupling", "program": "dft", "known_error": "We have no test on magnets, and in our tests on 54 other crystals with direct gaps over 1.2 eV, it missed the refractive index measured below the gap by 3% on average."}, "notes": ["The onsets share the error of HSE06's gap. In our tests on nine magnetic oxides of copper, HSE06's gap was always wider than the measured one, by 1.4 eV on average.", "Coordinates of k are in the reciprocal axes of the conventional cell.", "The remaining notes are on the crystal's structure and ground state.", "A crystal with this formula and space group has been made, but this one began from another, predicted structure, and needn't have the same arrangement of atoms.", "r²SCAN can choose the wrong magnetic order, or give one to a crystal that really has none."], "caution": "Some of these results are doubtful; see the notes after them.", "values": {"refractive_index_at_long_wavelengths": 1.73, "electronic_permittivity": 3.0, "refractive_index_at_589_nm": 1.76, "refractive_index_at_589_nm_by_polarisation": {"along b": 1.74, "at 32° from a": 1.75, "at 52° from c": 1.79}, "birefringence_at_long_wavelengths": 0.048, "birefringence_at_589_nm": 0.052, "abbe_number": 37, "onset_of_direct_absorption_at_1_per_μm_eV": 3.65, "onset_above_band_gap_eV": 0.19, "onset_of_direct_absorption_at_10_per_μm_eV": 3.79, "direct_absorption_at_589_nm_per_μm": 0, "efficiency_of_an_ideal_solar_cell_0.5_μm_thick_by_direct_absorption_percent": 0.6}, "structure": {"cell": {"a": 10.355, "b": 9.574, "c": 5.668, "beta": 110.47}, "sites": [["Ca", "4e", 0, 0.1044, 0.25], ["Cu", "4e", 0, 0.7563, 0.25], ["Ge", "8f", 0.1964, 0.415, 0.2018], ["O", "8f", 0.1157, 0.2574, 0.0872], ["O", "8f", 0.1242, 0.0914, 0.6728], ["O", "8f", 0.14, 0.4614, 0.454]], "relaxed_in": "r²SCAN", "starting_structure": "a calculated one from the Alexandria database"}, "ground_state": {"method": "r²SCAN", "program": "dft", "energy_above_hull_meV_per_atom": 71, "magnetic_order": "ferromagnetic", "kind_of_order_is_decided_in_this_method": false}, "notes_on_the_results": {"notes": ["Every transition is moved up by 2.44 eV, which makes the least direct gap 3.60 eV, as in HSE06. The band gap in HSE06 is 3.45 eV, and without phonons nothing is absorbed between the two.", "The transition across r²SCAN's least direct gap, at the zone-boundary point k = (1, 0, 0), is forbidden or nearly so: its Kane energy 2|p|²/m is under 0.01 eV. No transition at that point up to 3.0 eV higher has a mean Kane energy of 1 eV.", "Some polarisation reaches 1 per μm at 3.63 eV, and at 3.77 eV all of them do, a spread of 0.14 eV. The first polarisation lies at 7° from a and the last along b, 90° apart.", "Up to 11 eV, the mean ε₂, smoothed by 0.1 eV, has peaks of 0.51 at 3.8 eV, 0.38 at 4.5 eV and 1.3 at 6.2 eV.", "The shift exceeds the gap that it corrects, so the strength of the absorption near the edge is uncertain. Where that absorption is strong, the index is uncertain too, even at long wavelengths. In a magnet one shift for all transitions is crude, and those within an ion's own shell, which colour many such crystals, are missing.", "The remaining notes are on the crystal's structure and ground state.", "Another structure of this formula, a measured one (COD 2100248) in space group P2_1/c, lies 33 meV per atom below the crystal.", "The magnetic order is undecided, since the lowest states are too close to rank with confidence.", "The gap depends on the order: in r²SCAN and on the same k-points, another state, with opposed spins and no net moment, has a gap that is 0.13 eV wider.", "Without a U, the gap in r²SCAN of a compound with moments on an open d shell can be several times too narrow."]}, "run_times": {"this_property": ["HSE06 single point with band energies (20 atoms, 36 k-points, bands at 6 k-points, spin-polarised): 41 s on 16 vCPUs (AMD EPYC).", "r²SCAN single point with independent-particle optics (20 atoms, 160 k-points, 40-point k-mesh for the optics, 162 bands, k·p interpolation between the k-points, spin-polarised): 53 s on 16 vCPUs (Intel Xeon).", "r²SCAN single point with independent-particle optics (20 atoms, 160 k-points, 1 k-point for the optics, 36 empty bands, spin-polarised): 43 s on 16 vCPUs (AMD EPYC).", "Together these used 37 vCPU-minutes."]}}